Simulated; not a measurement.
{"formula": "ZrO2", "space_group": "P2_1/c", "property": "point defect", "of": {"defect": "interstitial Na"}, "method": {"name": "HSE06 supercell at one k-point, with the atoms relaxed from where r²SCAN left them after a search in PBEsol, and corrected for its size, with r²SCAN's changes of energy in a larger supercell of 144 atoms", "program": "VASP 6.6.1, with our DFT code for the band gap and the permittivities, and pydefect 0.10.1 for the correction", "known_error": "This sort of defect wasn't checked systematically, but donors' levels deeper than 0.1 eV were 0.3 eV from measured ones on average, and anion vacancies' 0.5 eV; those tests had no larger supercell and no relaxation in the hybrid. This method failed a later check on impurities of many sorts, though it would have passed without the cases in Ge. It missed 11 of 52 measured levels, and we allowed at most a fifth. With each missed one put at a band edge, it was off by 17% of the gap on average, and a guess of mid-gap by 24%. That leaves out 54 more, which it hadn't settled or hadn't been run for. Of the 33 in hosts other than Ge it missed 2, and was off by 9%, against that guess's 24%."}, "notes": ["Charges from +1 to −1 were calculated, in a supercell of 72 atoms whose images lie 9.6 Å apart. There, at one mean-value k-point, away from Γ, VASP relaxed 15 defect structures with PBEsol, and then, with r²SCAN, the best at each charge that the defect held. A relaxation stops, often at its first step in the second functional, once it is predicted to gain under 4 meV more in the first or 8 meV in the second, and that gain is counted. One that runs out of steps may have up to 50 meV left. The size correction (after Kumagai and Oba) uses a static permittivity of 17 to 23 by axis.", "Only its likeliest places were calculated, so a lower one may have been missed. Only the nearest neighbours are listed, so longer bonds may be left out.", "The remaining notes are on the crystal's structure and ground state.", "The gap in r²SCAN is typically 20 to 30% too narrow, by our tests."], "caution": "Some of these results are doubtful; see the notes after them.", "structure": {"cell": {"a": 5.154, "b": 5.225, "c": 5.332, "beta": 99.41}, "sites": [["Zr", "4e", 0.2239, 0.0422, 0.2903], ["O", "4e", 0.0503, 0.7427, 0.5222], ["O", "4e", 0.4313, 0.1674, 0.6551]], "relaxed_in": "r²SCAN", "starting_structure": "a measured one from the Crystallography Open Database"}, "values": {"host_band_gap_eV": 5.26, "stable_charges": [1, 0], "further_charges_may_be_stable": true, "transition_levels": [{"charges": "+1/0", "above_valence_band_eV": null, "below_conduction_band_eV": null}]}, "ground_state": {"method": "r²SCAN", "program": "our DFT code", "energy_above_hull_meV_per_atom": 0, "magnetic_order": "none"}, "notes_on_the_results": {"notes": ["VASP then relaxed the perfect cell and three of the defect's structures in HSE06, on the same lattice. The perfect cell's atoms moved by up to 0.01 Å, which gained 0.03 eV, and the defect's structures were given the same moves beforehand. The valence-band top is the perfect cell's highest level, moved by r²SCAN's step from its k-point to the true top. The gap of 5.26 eV is HSE06's by our DFT code on r²SCAN's structure, plus the 0.05 eV by which relaxing widened it at the cell's k-point.", "With r²SCAN, VASP also relaxed the states that are stable or nearly so in a larger supercell, of 144 atoms whose images lie 12.5 Å apart, and corrected them likewise. That changed their energies by −0.01 eV at +1 and +0.02 eV at 0. HSE06 wasn't run in that cell, and its energies at those charges are given the same changes.", "As the Fermi level rises through the gap, the defect's charge goes from +1 to 0. (+1/0) isn't settled: at a charge of 0, the study in r²SCAN, with self-interaction taken out, traps its electron, and the hybrid binds it less than that study does, and by under 0.6 eV if at all, starting from a structure from that study. It isn't known whether the defect can turn negative.", "Counting from the valence-band top, the study from r²SCAN's energies, in HSE06's gap of 5.21 eV on r²SCAN's structure, has (+1/0) at 4.69 eV. That study's energy at a charge of 0 isn't plain r²SCAN's, whose self-interaction tends to spread a carrier. The trapped electron's energy is taken from its orbital, as calculated in the same structure without that carrier.", "At a charge of +1, it has 5 O at 2.05 to 2.26 Å and 1 Zr at 2.45 Å.", "The defect's own relaxation in HSE06 gained 0.01 eV at +1. With self-interaction taken out, the study in r²SCAN traps an electron 0.52 eV from the conduction-band bottom, at a charge of 0. Methods can differ by half an eV or more on such a carrier, even on one structure.", "These further numbers aren't settled. A state at a charge of 0 isn't counted, since a carrier is bound less than in r²SCAN with its self-interaction taken out. If it is counted, then by HSE06's own states, at +1 and 0, (+1/0) lies 0.27 eV below the conduction-band bottom.", "No starting structure put a second electron into the first one's distortion, so a state with two may lie lower than any here, which would deepen its level or add one.", "HSE06 often makes so wide a gap too narrow, by a few tenths of an eV or, in the widest, by over 2 eV, so levels may lie further from one edge or both than is given, and one just inside the true gap may be missed.", "The functionals r²SCAN and HSE06 agree that this defect can turn positive (a donor level), and that it is stable at a charge of +1 and 0. A level counts here however deep it is, and needn't dope the crystal. Further charges may be stable in each. No level has a value in two of them. These results aren't independent: the hybrid starts from r²SCAN's structures and spins and tries no other charge, and r²SCAN takes HSE06's band edges. The defect wasn't calculated in DD-RSH-CAM.", "Across a series of dopants between the atoms in this crystal, r²SCAN, HSE06 and DD-RSH-CAM mostly agree on the trend of the levels that all three give as values. Among 5 dopants, 18 pairs of those levels have the same charges and lie at least 5% of the gap apart in some functional, and all three put 17 of these pairs in the same order. That leaves out any level that one of them doesn't settle, on which they may agree less. On whether a dopant can turn positive, negative, both or neither anywhere in the gap, they agree for 6 of the 6 whose stable charges all three give."]}, "run_times": {"this_property": ["Our DFT code, r²SCAN single point (12 atoms, 72 k-points): 8 s on 4 vCPUs (AMD EPYC).", "Our DFT code, HSE06 single point with band energies (12 atoms, 40 k-points, bands at 5 k-points): 29 s on 16 vCPUs (AMD EPYC).", "Our DFT code, r²SCAN single point with band energies (12 atoms, 126 k-points, bands at 4 k-points): 7 s on 4 vCPUs (AMD EPYC).", "Our DFT code, r²SCAN DFPT Γ-point phonons, permittivity and Born charges with their ground state (12 atoms, 72 k-points, further k-points of its own for the field's response): 28 s on 16 vCPUs (Intel Xeon).", "pydefect, finite-size charge corrections, 25 runs: 2 to 4 s each on 4 vCPUs (AMD EPYC), summing to 67 s.", "Its runs, timed or not, include those on the perfect crystal, and the semilocal search for the defect's structures."]}}